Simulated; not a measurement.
{"formula": "CaBi2", "space_group": "Cmcm", "property": "sound speeds, the Debye temperature, and rough estimates of the thermal conductivity", "method": {"name": "Christoffel's equation for sound, starting from the crystal as relaxed in RPBE", "program": "dft", "run_in": "RPBE", "by_quantity": ["Debye temperature, longitudinal speed of sound, transverse speed of sound: RPBE, from the elastic constants"], "in_general": "The elastic constants, from strained cells in the ground state's own method, give the speeds and the Debye temperature. Cahill's model gives the conductivity of a glass, and Slack's formula a rough one for the crystal, with no scattering calculated and the anharmonicity guessed from Poisson's ratio. In our test on 51 measured crystals, with r²SCAN's elastic constants, Slack's was typically off by a factor of 2.6, either way. The ground state's own program gives the stresses. Our own scripts fit the elastic constants to them, and apply the published formulas."}, "caution": "Some of these results are doubtful; see the notes after them.", "values": {"longitudinal_sound_speed_of_a_polycrystal_in_km/s": 2.65, "shear_sound_speed_of_a_polycrystal_in_km/s": 1.41, "Debye_mean_of_the_sound_speeds_in_km/s": 1.56, "highest_sound_speed_in_any_direction_in_km/s": 3.01, "lowest_sound_speed_in_any_direction_in_km/s": 1.18, "acoustic_impedance_of_a_polycrystal_in_MRayl": 20.5, "Debye_temperature_from_the_elastic_constants_in_K": 145, "least_lattice_thermal_conductivity_at_300_K_by_Cahill's_model_in_W/(m_K)": 0.29, "lattice_thermal_conductivity_at_300_K_by_Slack's_formula_in_W/(m_K)": null}, "structure": {"cell": {"a": 4.854, "b": 17.434, "c": 4.64}, "sites": [["Ca", "4c", 0, 0.0992, 0.25], ["Bi", "4c", 0, 0.4353, 0.25], ["Bi", "4c", 0, 0.742, 0.25]], "relaxed_in": "RPBE", "starting_structure": "a measured one from the Crystallography Open Database"}, "notes_on_the_results": {"notes": ["Sound, from the elastic constants by the DFT code's RPBE: in a polycrystal 2.65 km/s lengthwise and 1.41 in shear, from a bulk modulus of 33.8 GPa, a shear modulus of 15.4 GPa and a density of 7.75 g/cm³. Its acoustic impedance is 20.5 MRayl.", "The three waves' speeds in km/s are 2.81, 1.75 and 1.24 along a; 2.49, 1.41 and 1.24 along b; 2.62, 1.75 and 1.41 along c. Over all directions they range from 1.18 to 3.01.", "Debye temperature: 145 K, from a mean speed of 1.56 km/s, which is over the single crystal's directions and weights the slowest waves most.", "Cahill's model gives 0.29 W/(m K) at 300 K for the conductivity that its lattice would have as a glass, which is roughly the least that it could have.", "In RPBE it is a metal, whose electrons carry and scatter heat, so Slack's estimate is left out.", "A strain moves atoms by up to 0.09 Å, so a constant may depend on the strain's size."]}, "run_times": {"this_calculation": ["RPBE relaxation in a fixed cell for the elastic constants, 7 runs (6 atoms, 2,940 k-points): from 21 s (3 steps) to 1.9 min (9 steps) on 16 vCPUs, summing to 9.0 min.", "RPBE single point for the elastic constants (6 atoms, 2,940 k-points): 8 s on 16 vCPUs (AMD EPYC).", "Together these used 2.4 vCPU-hours."]}}